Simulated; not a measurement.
{"step": "Al–O + H₂ → Al–H + H–O", "site": "one of the stack's own Al–O bonds", "place": "1.7 Å into the amorphous Al₂O₃ from interface 1, the upper As-terminated (001) face of In₀.₅Ga₀.₅As under Al₂O₃", "stack": "Al₂O₃ on As-terminated In₀.₅Ga₀.₅As(001)", "series": ["the step X–Y + H₂ → X–H + H–Y (X and Y are the bond's own atoms), at the bonds of one interface in a stack of Al₂O₃ on As-terminated In₀.₅Ga₀.₅As(001), at interface 1, the upper As-terminated (001) face of In₀.₅Ga₀.₅As under Al₂O₃"], "model": "The clean cell has 247 atoms and is 11.8 × 11.7 Å in the plane. It repeats 20 Å of In₀.₅Ga₀.₅As and 12 Å of amorphous Al₂O₃, with no vacuum. The cell is a periodic stack of 20 Å of In₀.₅Ga₀.₅As(001), at its own r²SCAN lattice in the plane, and 12 Å of amorphous Al₂O₃, of about 3.2 g/cm³. The alloy is ordered, with In and Ga in alternate planes that are normal to the interface. The channel's two faces have 13 As–Al and 4 As–H bonds, and 4 As–As between their own atoms. The film has just enough oxygen to close every shell. The learned potentials NEP89 and PET-MAD melted the film and cooled it over about 110 ps, with restraints that kept the faces' chosen bonds, the layers and a small dipole, and kept it from crystallising. It was chosen from several such quenches for a clean gap and a weak field in the channel, in r²SCAN. r²SCAN made and undid 12 defects in it, to let it settle, and relaxed its atoms and its period. A real interface has many local structures, and this is only one model. Its faces' As was allowed to bond to the film's metal but not to O, which sets a large dipole. Seven As atoms there are threefold. In HSE06 the film's bands, and probably its defects' levels with them, lie 1.7 eV lower against the channel than on a cation-terminated (001) face, and the barrier for electrons is 1.1 eV in place of 2.8. Measured barriers are nearer the latter.", "method": "Plane-wave PAW DFT in our DFT code, with waves that fade out about a cutoff of 510 eV and end at 561, the one k-point (¼, ¼, ¼) and 0.01 eV of Gaussian smearing. A model of springs sketched routes for this step, with its possible partners and the sides from which they meet. PET-MAD and another learned potential followed those, and proposed 2 routes. The meta-GGA r²SCAN took a single point at each one's top, and relaxed the ends of each, with all atoms free in a fixed lattice. It ran a climbing-image nudged elastic band of five inner images on 1 of them. The screened hybrid HSE06 then relaxed that route's ends and band again. The values in the double range-separated hybrid HISS are single points on HSE06's structures. The values in r²SCAN+rVV10 and the GGA RPBE are single points on r²SCAN's structures. The periodic images of each stage's fitted dipole are removed by this study's own model of layered dielectrics. Every functional's start, top and end were solved with a search for lower electronic states. This is one step at one site of one model, and another mechanism can be lower. The energies have no vibrations, tunnelling or temperature.", "known_errors": "Against 10 measured activation energies of H₂'s reaction with dangling bonds and of the H's loss, with zero-point terms, HSE06 was 0.35 eV off on average (16% of their size). That missed our marks, but beat predicting no change between like cases. The others' mean misses were: HISS 0.36 eV (17%), r²SCAN 0.39 eV (18%). At the Si and Ge of a channel, its barriers counted from H₂ in the gas were on average 0.33 eV too low (21%), and its energies to free an H atom 0.48 eV too high (18%). Some of the measured barriers count from H₂ dissolved in the oxide, which could move that first error by 0.1 eV (6%) either way. Those are all in Si, SiGe, SiC or SiO₂, and no other material's, passivant's or step's energy was checked. In 162 cases drawn at random, a wider search from another seed found a top over 0.1 eV lower in r²SCAN for 11, by up to 1.05 eV (65% of its barrier). In 124 cases, VASP's r²SCAN barrier on the same structures differed by 0.01 eV on average (0.9%).", "notes": ["In HSE06 and r²SCAN an atom over 5 Å away moves by over 0.4 Å between the ends, so the energies may include a change in the stack itself."], "conventions": "The reaction energy is the end's less the start's. Each is this route's own local minimum, with the reactants or the products side by side, and their lowest form can lie well under it. Atoms keep their numbers in the clean stack, but for added ones and the site's own H, which follow those, and z runs across the layers. Each near atom is given in one periodic image, so a bond may cross the cell's edge. An IAO charge is an atom's charge in our DFT code's intrinsic atomic orbitals.", "bonds_in_HSE06": {"broken": ["Al135–O214", "Al155–O164", "H248–H249"], "formed": ["Al135–H248", "O137–Al138", "Al179–H248", "Al184–O214", "O187–Al230", "O201–H249"]}, "barrier_eV": {"HSE06": 0.92, "HISS": 1.13, "r²SCAN": 0.97, "r²SCAN+rVV10": 0.96, "RPBE": 0.84}, "reverse_barrier_eV": {"HSE06": 1.63, "HISS": 1.82, "r²SCAN": 1.55, "r²SCAN+rVV10": 1.52, "RPBE": 1.31}, "reaction_energy_eV": {"HSE06": -0.71, "HISS": -0.69, "r²SCAN": -0.58, "r²SCAN+rVV10": -0.56, "RPBE": -0.47}, "eV over the neutral site alone and H₂ in the gas": {"start": {"HSE06": 0.84, "HISS": 0.7, "r²SCAN": 0.81, "r²SCAN+rVV10": 0.73, "RPBE": 1.29}, "top": {"HSE06": 1.76, "HISS": 1.82, "r²SCAN": 1.78, "r²SCAN+rVV10": 1.69, "RPBE": 2.13}, "end": {"HSE06": 0.12, "HISS": 0.0, "r²SCAN": 0.23, "r²SCAN+rVV10": 0.17, "RPBE": 0.82}}, "agreement_of_the_functionals": {"spread_of_the_barrier": "0.29 eV, or 32% of HSE06's barrier", "all_give_the_reaction_energy_one_sign": true}, "paths": {"HSE06": {"distance_along_it_angstrom": [0.0, 1.42, 2.89, 4.0, 5.33, 6.53, 8.0], "uncorrected_energy_eV": [0.0, 0.92, -0.41, -0.64, -0.68, -0.63, -0.7], "lengths_angstrom": {"Al135–O214": [1.86, 1.99, 2.74, 3.21, 3.27, 3.21, 3.28], "Al135–H248": [3.07, 2.54, 1.66, 1.62, 1.62, 1.62, 1.62], "O137–Al138": [2.59, 2.58, 2.58, 2.57, 2.19, 2.55, 2.08], "Al155–O164": [2.06, 2.04, 2.04, 2.05, 2.47, 2.05, 2.71], "Al179–O201": [1.67, 1.77, 1.81, 1.82, 1.81, 1.82, 1.81], "Al179–H248": [2.44, 1.75, 1.61, 1.61, 1.61, 1.61, 1.61], "Al184–O214": [2.61, 2.04, 1.83, 1.82, 1.83, 1.82, 1.83], "O187–Al230": [2.87, 2.87, 2.77, 2.78, 2.0, 2.7, 1.97], "O201–H249": [2.14, 1.18, 0.98, 0.99, 0.99, 0.99, 0.99], "H248–H249": [0.76, 1.09, 2.33, 2.41, 2.4, 2.41, 2.4]}}, "r²SCAN": {"distance_along_it_angstrom": [0.0, 0.06, 1.69, 2.74, 4.08, 4.97, 6.24], "uncorrected_energy_eV": [0.0, 0.0, 0.97, -0.01, -0.56, -0.49, -0.57], "lengths_angstrom": {"Al135–O214": [1.85, 1.85, 2.01, 2.35, 3.2, 3.22, 3.28], "Al135–H248": [3.11, 3.12, 2.46, 1.72, 1.62, 1.61, 1.61], "O137–Al138": [2.64, 2.64, 2.63, 2.63, 2.66, 2.59, 2.1], "Al155–O164": [2.06, 2.06, 2.04, 2.04, 2.05, 2.05, 2.74], "Al179–O201": [1.67, 1.67, 1.77, 1.8, 1.82, 1.82, 1.81], "Al179–H248": [2.49, 2.51, 1.73, 1.61, 1.61, 1.6, 1.6], "Al184–O214": [2.63, 2.64, 2.03, 1.87, 1.82, 1.82, 1.83], "O187–Al230": [2.89, 2.89, 2.9, 2.86, 2.92, 2.36, 1.96], "O201–H249": [2.16, 2.16, 1.17, 0.99, 0.99, 0.99, 1.0], "H248–H249": [0.75, 0.75, 1.12, 2.15, 2.41, 2.41, 2.41]}}}, "hydrogen's_vibrations_in_r²SCAN": {"moving_atoms_with_all_others_held": ["H248", "H249"], "harmonic_modes_per_cm": {"start": [313, 448, 542, 591, 737, 4112], "top": ["1147i", 671, 1009, 1225, 1642, 1910], "end": [588, 778, 1071, 1083, 2219, 2954], "H₂ in the gas": [4437]}, "zero_point_energy_to_add_eV": {"barrier": {"H": -0.018, "D": -0.013}, "top_over_H₂_in_the_gas": {"H": 0.13, "D": 0.09}, "reverse_barrier": {"H": -0.139, "D": -0.098}, "reaction_energy": {"H": 0.121, "D": 0.085}}}, "rates": {"about": "Estimates as (kT/h) exp(−barrier/kT), with any zero-point term above, and with no entropy or tunnelling. They are for atoms that already lie as at that end, so the supply of a reactant isn't in them. A barrier under 0.15 eV has none, nor has a path with no top between its ends, or an end that is held or that lies over a dip. The isotope ratio is from the harmonic partition functions of the modes above. An error of 0.1 eV is a factor of 18 at 125 °C, and of 6 at 400 °C.", "forward at 125 °C": {"log10_per_second": {"HSE06": 1.5, "HISS": -1.2, "r²SCAN": 0.9, "r²SCAN+rVV10": 1.0, "RPBE": 2.5}, "spread_in_decades": 3.7, "rate_over_that_with_D_for_every_moving_H": 1.9}, "forward at 400 °C": {"log10_per_second": {"HSE06": 6.4, "HISS": 4.8, "r²SCAN": 6.0, "r²SCAN+rVV10": 6.1, "RPBE": 7.0}, "spread_in_decades": 2.2, "rate_over_that_with_D_for_every_moving_H": 1.9}, "reverse at 125 °C": {"log10_per_second": {"HSE06": -6.0, "HISS": -8.4, "r²SCAN": -4.9, "r²SCAN+rVV10": -4.6, "RPBE": -1.9}, "spread_in_decades": 6.5, "rate_over_that_with_D_for_every_moving_H": 3.6}, "reverse at 400 °C": {"log10_per_second": {"HSE06": 2.0, "HISS": 0.6, "r²SCAN": 2.6, "r²SCAN+rVV10": 2.8, "RPBE": 4.4}, "spread_in_decades": 3.8, "rate_over_that_with_D_for_every_moving_H": 2.3}}, "electrons_in_HSE06": {"gap of In₀.₅Ga₀.₅As, eV": 0.52, "start": {"iao_charges": {"H248": -0.01, "H249": 0.03, "Al179": 1.32, "O201": -0.94}}, "top": {"iao_charges": {"H248": -0.22, "H249": 0.29, "Al179": 1.21, "O201": -0.85}}, "end": {"iao_charges": {"H248": -0.26, "H249": 0.37, "Al179": 1.26, "O201": -0.78}}}, "ends_in_HSE06": {"start": [{"atom": "H248", "bonds_angstrom": {"H249": 0.758}}, {"atom": "H249", "bonds_angstrom": {"H248": 0.758}}, {"atom": "Al179", "bonds_angstrom": {"O201": 1.666, "O214": 1.787, "O148": 1.803, "O172": 1.848}, "bond_angles_degrees": [85.1, 91.6, 106.1, 118.4, 121.0, 129.8]}, {"atom": "O201", "bonds_angstrom": {"Al179": 1.666, "Al117": 1.715}, "bond_angles_degrees": [133.7]}], "end": [{"atom": "H248", "bonds_angstrom": {"Al179": 1.607, "Al135": 1.621}, "bond_angles_degrees": [130.9]}, {"atom": "H249", "bonds_angstrom": {"O201": 0.99}}, {"atom": "Al179", "bonds_angstrom": {"H248": 1.607, "O201": 1.812, "O172": 1.847, "O148": 1.859, "O214": 1.865}}, {"atom": "O201", "bonds_angstrom": {"H249": 0.99, "Al179": 1.812, "Al117": 1.824}, "bond_angles_degrees": [108.9, 114.1, 136.6]}]}, "near_atoms_in_HSE06_angstrom": {"start": {"H249": [0.19, 0.14, -0.74], "H248": [0.44, 0.82, -0.98], "O201": [0.07, -0.56, 1.28], "Al179": [0.1, 1.1, 1.42], "Al117": [1.28, -1.77, 1.24], "O214": [-1.54, 1.67, 1.0], "As97": [-2.28, -0.13, -1.77], "Al113": [-2.77, 0.27, 0.56], "O148": [1.69, 1.94, 1.27], "O220": [2.76, -0.62, 1.42], "As100": [0.39, -2.8, -1.61], "Al236": [3.11, 0.97, 0.71], "Al135": [-1.29, 3.18, -0.05], "In93": [1.37, -0.91, -3.16], "As101": [3.05, 0.68, -1.74], "As98": [0.23, 3.0, -1.83], "O172": [0.01, 1.92, 3.08], "O232": [0.46, -2.61, 2.63], "Ga90": [-1.53, 1.86, -3.08], "Al184": [-1.62, 2.51, 3.47], "Al213": [1.82, 2.53, 3.01], "Al199": [0.44, -1.55, 4.11], "O128": [-0.5, 4.36, 1.12], "O212": [1.55, -0.01, 4.27], "O153": [-2.9, 3.88, 0.31], "O187": [-3.08, 1.67, 3.9], "Al230": [-4.16, 4.23, 3.18], "Al155": [5.39, -1.65, 3.75], "Al138": [2.34, 3.86, 5.65], "O164": [4.7, -3.08, 5.06], "O137": [2.73, -5.48, 4.78]}, "top, those over 0.1 Å from the start": {"H249": [0.0, 0.0, 0.0], "H248": [0.06, 1.01, -0.42], "O201": [0.02, -0.58, 1.03], "Al179": [0.14, 1.16, 1.32], "Al117": [1.24, -1.86, 1.12], "O214": [-1.64, 1.7, 1.3], "As97": [-2.23, 0.02, -1.69], "Al113": [-2.82, 0.29, 0.65], "O220": [2.67, -0.65, 1.36], "O172": [0.08, 1.83, 3.06], "Ga90": [-1.47, 1.96, -3.07], "Al184": [-1.65, 2.36, 3.23]}, "end, those over 0.1 Å from the start": {"H249": [-0.43, -0.51, -0.08], "H248": [-0.64, 1.87, 0.03], "O201": [0.13, -0.42, 0.72], "Al179": [-0.09, 1.25, 1.4], "Al117": [1.24, -1.84, 1.03], "O214": [-1.88, 1.15, 1.9], "As97": [-2.12, 0.06, -1.57], "Al113": [-2.92, 0.19, 0.78], "O220": [2.65, -0.66, 1.36], "As100": [0.53, -2.77, -1.6], "Al135": [-1.07, 3.39, -0.34], "In93": [1.42, -0.82, -3.14], "As98": [0.48, 3.15, -2.05], "O232": [0.31, -2.49, 2.48], "Ga90": [-1.38, 1.98, -3.09], "Al184": [-1.7, 2.25, 3.36], "O128": [-0.42, 4.4, 0.99], "O153": [-2.75, 3.7, 0.28], "O187": [-3.38, 2.15, 4.01], "Al230": [-3.94, 3.89, 3.3], "Al155": [5.37, -1.44, 3.59], "Al138": [2.28, 3.97, 5.61], "O164": [4.54, -3.35, 5.32], "O137": [2.59, -5.81, 5.04]}}, "run_times": ["r²SCAN relaxation in our DFT code (247 atoms): 162 s on 16 vCPUs (AMD EPYC).", "r²SCAN single point with a search for lower states in our DFT code, 4 runs (247 to 249 atoms): 108 to 294 s each on 32 vCPUs (AMD EPYC).", "sketches of the reaction's routes from a model of springs: 3 s on 2 vCPUs (Intel Xeon).", "searches for saddles and their ends with a learned potential, and not DFT (249 atoms): 16 s on one shared H100.", "r²SCAN single point in our DFT code, 2 runs (249 atoms): 97 to 166 s each on 16 vCPUs (AMD EPYC, Intel Xeon).", "r²SCAN relaxation of a reaction's end in our DFT code, 4 runs (249 atoms): 356 to 933 s each on 16 vCPUs (AMD EPYC, Intel Xeon, Intel Xeon 6975P-C).", "search of the reaction's routes with the learned potential PET-MAD (249 atoms): 1,244 s on 16 vCPUs (AMD EPYC).", "r²SCAN elastic band in our DFT code (249 atoms): 1,018 s on 32 vCPUs (AMD EPYC).", "HSE06 relaxation in our DFT code (247 atoms): 280 s on 32 vCPUs (AMD EPYC).", "HSE06 single point with a search for lower states in our DFT code (247 atoms): 54 s on one H200.", "HSE06 relaxation of a reaction's end in our DFT code, 2 runs (249 atoms): 367 to 558 s each on 32 vCPUs (Intel Xeon).", "HSE06 elastic band in our DFT code (249 atoms): 193 s on one H100.", "HSE06 single point with a search for lower states in our DFT code, 3 runs (249 atoms): 54 to 59 s each on one H100.", "HISS single point with a search for lower states in our DFT code, 3 runs (249 atoms): 69 to 85 s each on one H100.", "HISS single point with a search for lower states in our DFT code (247 atoms): 81 s on one H200.", "RPBE single point with a search for lower states in our DFT code, 4 runs (247 to 249 atoms): 78 to 166 s each on 32 vCPUs (AMD EPYC, Intel Xeon).", "r²SCAN+rVV10 single point with a search for lower states in our DFT code, 4 runs (247 to 249 atoms): 88 to 195 s each on 32 vCPUs (AMD EPYC, Intel Xeon).", "r²SCAN displacements of hydrogen in our DFT code, 3 runs (249 atoms): 439 to 2,282 s each on 16 vCPUs (AMD EPYC, Intel Xeon)."]}